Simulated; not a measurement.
{"formula": "Cs3Sr2I2Cl5", "space_group": "I4/mmm", "property": "Bader charges", "method": {"name": "r²SCAN+rVV10, with Bader's analysis of the density", "program": "our DFT code", "known_error": "In our tests on over 100 crystals, our DFT code's and VASP's mean charges of an element differed by 0.01 e in the median, and by about 0.3 e at most, in perchlorates, where our DFT code's match a calculation with all the electrons."}, "notes": ["A Bader charge is not an oxidation state: in a salt it's usually smaller, and in an alloy it also counts how the atoms share the space.", "Our own script averages the atoms' charges, and gives any maximum of the density on a bond between two like atoms of a non-metal or metalloid to those atoms.", "The values leave out spin–orbit coupling.", "The remaining notes are on the crystal's structure and ground state.", "The gap of a halide in r²SCAN+rVV10 is typically 25 to 35% too narrow, by our tests.", "With spin–orbit coupling a gap in r²SCAN+rVV10 is usually too narrow, so it needn't be nearer the real one than the gap without."], "structure": {"cell": {"a": 5.622, "c": 30.171}, "sites": [["Cs", "2a", 0, 0, 0], ["Cs", "4e", 0, 0, 0.1737], ["Sr", "4e", 0, 0, 0.4065], ["I", "4e", 0, 0, 0.2996], ["Cl", "2b", 0, 0, 0.5], ["Cl", "8g", 0, 0.5, 0.0897]], "relaxed_in": "r²SCAN+rVV10", "starting_structure": "a calculated one from the Alexandria database"}, "values": {"mean_charges_e": {"Cs": 0.86, "Sr": 1.59, "I": -0.8, "Cl": -0.84}, "mean_basin_volumes_Å3": {"Cs": 41.8, "Sr": 18.1, "I": 62.2, "Cl": 36.6}}, "ground_state": {"method": "r²SCAN+rVV10", "program": "our DFT code", "energy_above_hull_meV_per_atom": 33, "magnetic_order": "none"}, "run_times": {"this_property": ["Our DFT code, r²SCAN+rVV10 single point with Bader charges (12 atoms, 100 k-points): 29 s on 4 vCPUs (Intel Xeon)."]}}